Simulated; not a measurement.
{"property": "hyperfine couplings of a paramagnetic defect, as ESR and ENDOR would see them", "host": "rutile SnO₂", "formula": "SnO2", "defect": "a vacancy of Sn", "symbol": "v_Sn", "charge": -1, "spin_S": "1/2", "method": "Every coupling is calculated by DFT, and not measured, in the plane-wave PAW program VASP 6.6.1 (a patched build), with the tensors as in Szász, Hornos, Marsman and Gali (Phys. Rev. B 88, 075202). Each is under its method's name: the screened hybrid HSE06; DD-PBE0, an unscreened hybrid with a share of 1/ε∞ = 0.243 of exact exchange (with ε∞ from r²SCAN in our DFT code); the meta-GGA r²SCAN; or the GGA PBEsol. With less exact exchange a trapped carrier tends to spread further. The cell has 120 sites, on r²SCAN's lattice from our DFT code, with the Γ point alone, a cutoff of 400 eV and the PAW files O and Sn_d_GW. The starting structure and the spin came from an earlier search over sites, shapes and spins, in r²SCAN and HSE06 in our DFT code. HSE06 relaxed it at that spin, aiming at forces under 0.05 eV/Å. Each method was then made self-consistent at that one structure and spin, from HSE06's orbitals. The contact term includes VASP's perturbative term for the core's polarisation at O, which VASP finds with a GGA's potential in every method. It leaves out the frozen core's polarisation at Sn. The calculation is scalar-relativistic, with no spin–orbit coupling, and so has no g shift and no orbital term. It has no vibrations either. Nuclear spins, moments and abundances are from EasySpin's table, after Stone (IAEA INDC(NDS)-0658 and 0650).", "lab_check": "For nuclei other than transition-metal guests' own, the method passed its check against 73 measured couplings of 45 centres: HSE06's median error in a coupling's size was 7%, with 65 within 30%. DD-PBE0's was 7%, r²SCAN's 10% and PBEsol's 19%. HSE06's median error in 16 measured quadrupole couplings' sizes was 8%, and 58 of 71 centres had the point group of their source's model. Signs weren't checked, and many of the measured values were read from abstracts or from others' tables. Another 8 measured centres have no finished calculation.", "known_error": "In tests in HSE06 on a few centres, the largest coupling of the atom with the most spin changed by up to 7% in a cell twice as large (5 centres, in SiC, AlN, Si₃N₄ and HfO₂), by up to 3% with a higher cutoff and finer grids (9 centres), and by under 1% when relaxed further (10). In the first two of those tests, weaker couplings changed by up to 11% and 6%. All of those were at the Γ point. For five more centres in smaller cells of InGaZnO₄, In₂O₃ and ZnO, three of them at a mean-value point, the higher cutoff and finer grids changed none by over 4%. In narrower gaps the spin reaches further, and the errors are larger: for Se⁺ in Si, in PBEsol, 512 sites on a mesh changed the nearest Si's coupling by about 20%, and a weaker one by over a factor of two. Each PAW file was tested on a few small radicals or free ions, against all-electron X2C in PySCF in the same functional, with the coupling's operator by our own code. Each isotope below has VASP's error in a for the worst test with s-like spin, and for the worst with pure p or d spin, whose a comes from polarisation alone, where there was such a test. Those errors are percentages of the all-electron HSE06 value, and a positive one lies on the side away from zero. With p or d spin, much of r²SCAN's and PBEsol's difference from HSE06 in a is this error in the core's treatment, so b and the atoms' spins compare the functionals more fairly. The field gradients weren't tested in that way. Quadrupole couplings of B, Zn, Ga, Ge and In may be somewhat off. Searching 61 defects again, with three times the random moves, found a lower state at 7 of their 183 stable charges (4%).", "definitions": "Couplings are for H = S·A·I, with the state's whole spin S, and include the sign of the isotope's magnetic moment. The isotropic part a is the contact term. The axial part b is half of the dipolar principal value of largest size, so an axial tensor has a + 2b along its axis and a − b across it. At g = 2, 28.0 MHz splits a line by 1 mT. Vzz is the electric field gradient's principal value of largest size, and η is |Vxx − Vyy|/|Vzz|. In the methods other than HSE06, b and Vzz are from the principal values whose axes lie nearest to HSE06's. An atom's spin is the net spin, in electrons, of all the space that is nearer to it than to any other atom, so a vacancy's is shared among its neighbours. The parts by angular momentum are those within its PAW sphere, which misses much of a diffuse orbital and can take in some of a neighbour's. Places are in Å from the defect's middle. They and the axes are in the Cartesian frame of the primitive cell below. A small v is a vacancy.", "notes": ["The search left doubts about this state, such as whether the rearranged host holds its carrier as much as the defect does, or whether it's the lowest."], "structure_in_HSE06": {"in_words": "One O lies between the sites, with 1 O at 1.31 Å and 1 Sn at 2.39 Å. A 3-fold site of O is empty, 1.32 Å from the O. A 6-fold site of Sn is empty, 1.73 Å from the O. The two empty sites are 2.06 Å apart. A host's atom between the sites, with an empty site beside it, has sometimes just swung aside, with its bonds whole.", "atoms_as_element_x_y_z_spin": ["O -0.52 0.24 0.50 0.61", "O -0.18 1.21 1.31 0.34", "O 2.48 2.14 -0.24 0.00", "Sn -1.39 -1.76 1.48 0.00", "O 1.87 -0.45 -1.95 0.00", "O -0.06 1.55 -1.98 0.00", "O 1.94 -0.40 1.50 0.01", "Sn -1.46 -1.84 -2.00 0.00", "O -2.16 -2.53 -0.24 0.00", "O -2.86 -0.34 1.38 0.03", "O -2.40 2.11 -0.25 0.00", "O -0.47 -0.86 3.04 0.00", "O 0.08 -3.15 1.35 0.00", "O -2.79 -0.31 -1.84 0.00", "O 0.06 -3.18 -1.85 0.00"]}, "spin_on_all_atoms_by_element": {"HSE06": {"O": 1.0, "Sn": -0.01}, "DD-PBE0": {"O": 1.0, "Sn": 0.0}, "r²SCAN": {"O": 1.01, "Sn": -0.01}, "PBEsol": {"O": 1.0, "Sn": -0.01}}, "isotopes": {"¹⁷O": {"I": "5/2", "γ/2π_MHz/T": -5.774, "Q_barn": -0.0256, "natural_abundance_percent": 0.038, "tests_on_radicals": {"with s-like spin": {"all_electron_a_in_HSE06_MHz": -275, "VASP's_error_percent": {"HSE06": 3, "r²SCAN": 15, "PBEsol": 6}}, "with pure p spin": {"all_electron_a_in_HSE06_MHz": -58.8, "VASP's_error_percent": {"HSE06": 5, "r²SCAN": 69, "PBEsol": 19}}, "VASP's_error_in_b_in_HSE06_percent": 2}}, "¹¹⁹Sn": {"I": "1/2", "γ/2π_MHz/T": -15.966, "natural_abundance_percent": 8.59, "tests_on_radicals": {"with s-like spin": {"all_electron_a_in_HSE06_MHz": -4108, "VASP's_error_percent": {"HSE06": -2, "r²SCAN": -3, "PBEsol": 4}}, "with pure p spin": {"all_electron_a_in_HSE06_MHz": -1134, "VASP's_error_percent": {"HSE06": -9, "r²SCAN": -22, "PBEsol": 8}}, "VASP's_error_in_b_in_HSE06_percent": 0}}}, "about_the_shells": "No symmetry was imposed on the runs. The approximate point group has those of the crystal's operations that keep the nearby atoms within 0.07 Å (0.2 Å in a flexible network, if its bonds match), and the main spins and their couplings within 15%, in HSE06 or on a mesh if one was run. Spins and tensors are averaged over it, since the supercell and its k-point often have less symmetry than the defect. Where they split like nuclei by more than that, the group found is too low. A shell is the nuclei of one element that lie about as far from the defect's middle and whose principal values match within about 5% of the largest, by symmetry or by chance. Its values are their mean, and its place, neighbours and axis are those of one of them. Only the defect's own atoms, those with the most spin and the most strongly coupled are given, and none that lies nearly as close to the defect's image in the next cell. The values are for one frozen structure, whose spin can be gathered on fewer atoms than ESR finds. A real centre that hops or tunnels between like distortions shows their average, and one on another of the host's sites may differ.", "approximate_point_group": "C1", "shells": [{"nucleus": "¹⁷O", "count": 1, "role": "the defect's own and the one with the most spin in HSE06", "place_Å": "-0.52 0.24 0.50", "neighbours": "1 O at 1.31 Å and 1 Sn at 2.39 Å", "spin_on_each_atom": {"HSE06": 0.606, "DD-PBE0": 0.605, "r²SCAN": 0.577, "PBEsol": 0.528}, "spin_in_its_sphere_in_HSE06": {"s": 0.011, "p": 0.509}, "isotropic_a_MHz": {"HSE06": -58.1, "DD-PBE0": -56.9, "r²SCAN": -86.3, "PBEsol": -28.3}, "core's_part_of_a_in_HSE06_MHz": 88.2, "axial_b_MHz": {"HSE06": -105, "DD-PBE0": -105, "r²SCAN": -101, "PBEsol": -88.8}, "principal_values_in_HSE06_MHz": [-268, 49.4, 44.2], "axis_of_b_in_HSE06": "0.88 0.04 -0.47", "quadrupole_coupling_eQVzz/h_MHz": {"HSE06": 16.5, "DD-PBE0": 16.5, "r²SCAN": 16.0, "PBEsol": 14.5}, "η_in_HSE06": 0.74}, {"nucleus": "¹⁷O", "count": 1, "place_Å": "-0.18 1.21 1.31", "from_the_nearest_atom_with_the_most_spin_Å": 1.31, "neighbours": "1 O at 1.31 Å and 2 Sn at 2.25 to 2.26 Å", "spin_on_each_atom": {"HSE06": 0.342, "DD-PBE0": 0.342, "r²SCAN": 0.339, "PBEsol": 0.337}, "spin_in_its_sphere_in_HSE06": {"s": 0.007, "p": 0.281}, "isotropic_a_MHz": {"HSE06": -39.8, "DD-PBE0": -39.0, "r²SCAN": -53.6, "PBEsol": -19.9}, "core's_part_of_a_in_HSE06_MHz": 50.8, "axial_b_MHz": {"HSE06": -61.7, "DD-PBE0": -61.8, "r²SCAN": -60.3, "PBEsol": -57.4}, "principal_values_in_HSE06_MHz": [-163, 24.7, 19.1], "axis_of_b_in_HSE06": "0.85 0.12 -0.52", "quadrupole_coupling_eQVzz/h_MHz": {"HSE06": -13.7, "DD-PBE0": -13.7, "r²SCAN": -13.7, "PBEsol": -12.8}, "η_in_HSE06": 0.4}, {"nucleus": "¹¹⁹Sn", "count": 1, "place_Å": "-1.39 -1.76 1.48", "from_the_nearest_atom_with_the_most_spin_Å": 2.39, "neighbours": "6 O at 2.01 to 2.39 Å", "spin_on_each_atom": {"HSE06": -0.002, "DD-PBE0": -0.002, "r²SCAN": -0.003, "PBEsol": -0.001}, "spin_in_its_sphere_in_HSE06": {"s": -0.002, "p": -0.002, "d": 0.002, "f": 0.001}, "isotropic_a_MHz": {"HSE06": 113, "DD-PBE0": 112, "r²SCAN": 142, "PBEsol": 129}, "axial_b_MHz": {"HSE06": 1.43, "DD-PBE0": 1.44, "r²SCAN": 0.92, "PBEsol": 1.33}, "principal_values_in_HSE06_MHz": [115, 113, 110]}, {"nucleus": "¹¹⁹Sn", "count": 1, "place_Å": "1.13 0.48 3.00", "from_the_nearest_atom_with_the_most_spin_Å": 3.0, "neighbours": "6 O at 1.92 to 2.25 Å", "spin_on_each_atom": {"HSE06": -0.002, "DD-PBE0": -0.002, "r²SCAN": -0.002, "PBEsol": -0.002}, "spin_in_its_sphere_in_HSE06": {"s": -0.001, "p": -0.002}, "isotropic_a_MHz": {"HSE06": 58.4, "DD-PBE0": 58.6, "r²SCAN": 81.2, "PBEsol": 74.7}, "axial_b_MHz": {"HSE06": 2.18, "DD-PBE0": 2.16, "r²SCAN": 2.63, "PBEsol": 1.94}, "principal_values_in_HSE06_MHz": [62.8, 56.7, 55.8], "axis_of_b_in_HSE06": "0.70 -0.55 0.46"}, {"nucleus": "¹¹⁹Sn", "count": 1, "place_Å": "-1.50 3.04 1.30", "from_the_nearest_atom_with_the_most_spin_Å": 3.07, "neighbours": "6 O at 2.00 to 2.26 Å", "spin_on_each_atom": {"HSE06": 0.0, "DD-PBE0": 0.0, "r²SCAN": -0.001, "PBEsol": 0.0}, "spin_in_its_sphere_in_HSE06": {"s": -0.001, "p": -0.001, "d": 0.001, "f": 0.001}, "isotropic_a_MHz": {"HSE06": 50.8, "DD-PBE0": 49.6, "r²SCAN": 71.0, "PBEsol": 58.9}, "axial_b_MHz": {"HSE06": -2.25, "DD-PBE0": -2.27, "r²SCAN": -1.83, "PBEsol": -2.4}, "principal_values_in_HSE06_MHz": [53.7, 52.4, 46.3], "axis_of_b_in_HSE06": "-0.28 0.95 0.16"}, {"nucleus": "¹⁷O", "count": 1, "place_Å": "-2.86 -0.34 1.38", "from_the_nearest_atom_with_the_most_spin_Å": 2.57, "neighbours": "3 Sn at 2.05 to 2.09 Å", "spin_on_each_atom": {"HSE06": 0.031, "DD-PBE0": 0.031, "r²SCAN": 0.04, "PBEsol": 0.049}, "spin_in_its_sphere_in_HSE06": {"s": 0.001, "p": 0.028}, "isotropic_a_MHz": {"HSE06": -10.7, "DD-PBE0": -10.7, "r²SCAN": -13.0, "PBEsol": -10.3}, "core's_part_of_a_in_HSE06_MHz": 4.59, "axial_b_MHz": {"HSE06": -6.05, "DD-PBE0": -6.06, "r²SCAN": -7.49, "PBEsol": -8.39}, "principal_values_in_HSE06_MHz": [-22.8, -4.96, -4.42], "axis_of_b_in_HSE06": "0.95 0.14 -0.29", "quadrupole_coupling_eQVzz/h_MHz": {"HSE06": 6.64, "DD-PBE0": 6.63, "r²SCAN": 6.26, "PBEsol": 6.21}, "η_in_HSE06": 0.25}, {"nucleus": "¹¹⁹Sn", "count": 1, "place_Å": "-3.82 0.62 2.97", "from_the_nearest_atom_with_the_most_spin_Å": 4.13, "neighbours": "6 O at 2.04 to 2.09 Å", "spin_on_each_atom": {"HSE06": 0.0, "DD-PBE0": 0.0, "r²SCAN": 0.0, "PBEsol": 0.001}, "spin_in_its_sphere_in_HSE06": {"d": 0.001}, "isotropic_a_MHz": {"HSE06": 19.7, "DD-PBE0": 19.4, "r²SCAN": 24.3, "PBEsol": 22.9}, "axial_b_MHz": {"HSE06": -1.61, "DD-PBE0": -1.63, "r²SCAN": -1.71, "PBEsol": -2.16}, "principal_values_in_HSE06_MHz": [21.6, 21.0, 16.5], "axis_of_b_in_HSE06": "-0.23 0.72 0.65"}, {"nucleus": "¹¹⁹Sn", "count": 1, "place_Å": "3.35 -1.75 1.36", "from_the_nearest_atom_with_the_most_spin_Å": 4.43, "neighbours": "6 O at 1.95 to 2.10 Å", "spin_on_each_atom": {"HSE06": 0.0, "DD-PBE0": 0.0, "r²SCAN": 0.0, "PBEsol": 0.0}, "isotropic_a_MHz": {"HSE06": 14.8, "DD-PBE0": 14.7, "r²SCAN": 21.8, "PBEsol": 23.1}, "axial_b_MHz": {"HSE06": -0.29, "DD-PBE0": -0.3, "r²SCAN": -0.3, "PBEsol": -0.32}, "principal_values_in_HSE06_MHz": [15.3, 14.8, 14.2]}], "agreement_between_methods": {"about": "Each is against HSE06. The overlap is 1 − Σ|s − s′|/Σ(|s| + |s′|) over all atoms, and is 1 where their spins are the same. The counts and the mean are over the shells above that have a principal value of 5 MHz or more in HSE06, and the mean is of the changes' sizes, in the principal value whose axis lies nearest to that of HSE06's largest. DD-PBE0 has nearly HSE06's share of exact exchange in this host, so their agreement is little test.", "DD-PBE0": {"overlap_of_the_atoms'_spins": 1.0, "shells_with_the_same_sign_of_a": "8 of 8", "same_strongest_shell": true, "mean_change_in_the_largest_principal_value_percent": 1}, "r²SCAN": {"overlap_of_the_atoms'_spins": 0.97, "shells_with_the_same_sign_of_a": "8 of 8", "same_strongest_shell": true, "mean_change_in_the_largest_principal_value_percent": 25}, "PBEsol": {"overlap_of_the_atoms'_spins": 0.92, "shells_with_the_same_sign_of_a": "8 of 8", "same_strongest_shell": true, "mean_change_in_the_largest_principal_value_percent": 23}}, "host_crystal": {"space_group": "P4_2/mnm", "primitive_cell_Å": ["0.0000 0.0000 3.2007", "4.7596 0.0000 0.0000", "0.0000 4.7596 0.0000"], "supercell_matrix": [[-2, 2, -1], [2, -1, -2], [-2, -2, 1]], "nearest_image_Å": 12.4}, "run_times": ["a rough start in PBEsol or PBEsol+U, an HSE06 relaxation, and the couplings in HSE06 and then in the three other methods, in VASP (119 atoms): 10,179 s on 16 vCPUs (AMD EPYC)."]}